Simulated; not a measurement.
{"formula": "Ce2Te4O11", "space_group": "C2/c", "property": "electric field gradients and quadrupole couplings", "method": {"name": "r²SCAN+U (U = 1 eV on Ce)", "program": "dft", "known_error": "In our tests on 74 crystals, none a known magnet or with a U, 83 quadrupole couplings lay typically 10% from the measured ones, but small ones can be far off, and in four salts with nearly degenerate d orbitals Fe's Mössbauer splittings were mostly 1.6 to 3 times too large."}, "notes": ["The gradients are for atoms at rest. Vzz is the tensor's principal value of largest size. A coupling is the size of eQVzz/h, for the isotope's tabulated quadrupole moment Q (Stone, IAEA, INDC(NDS)-0833, 2021). A site's number counts its element's sites in the structure's order.", "Spin–orbit coupling is left out, which can move the gradients at and beside Ce and Te. In our tests it moved some heavy elements' by next to nothing, and Bi's in Bi₂Se₃ by over half.", "The gradients are those of the magnetic state, whose order, uneven filling of the orbitals or slight distortion can give a site a gradient or an asymmetry that the structure's symmetry forbids. Where it makes a site's atoms differ, the largest is given. An NQR line leaves out the hyperfine field of that order, which would split it.", "The remaining notes are on the crystal's structure and ground state.", "In our tests on UO₂, CeO₂ and CeF₃, the gap in r²SCAN+U was about 1 to 3 eV too narrow (against the measured gaps in Chen and Kaltsoyannis, J. Phys. Chem. C 126, 11426, 2022; Lukens et al., Chemical Science, 2023; and Itoh et al., Journal of Luminescence, 2009).", "r²SCAN+U can choose the wrong magnetic order, or give one to a crystal that really has none."], "caution": "The crystal's structure or ground state is in some doubt; see the notes after the results.", "structure": {"cell": {"a": 12.784, "b": 5.29, "c": 16.475, "beta": 105.34}, "sites": [["Ce", "8f", 0.1182, 0.2467, 0.0376], ["Te", "8f", 0.1186, 0.2267, 0.7014], ["Te", "8f", 0.1315, 0.2194, 0.3724], ["O", "4e", 0, 0.6522, 0.25], ["O", "8f", 0.0262, 0.0932, 0.6018], ["O", "8f", 0.0751, 0.3773, 0.4536], ["O", "8f", 0.1437, 0.4494, 0.1705], ["O", "8f", 0.2058, 0.042, 0.9414], ["O", "8f", 0.2517, 0.4268, 0.3722]], "relaxed_in": "r²SCAN+U (U = 1 eV on Ce)", "starting_structure": "a measured one from the Crystallography Open Database"}, "values": {"sites": {"Ce": {"Vzz_1e21_V_per_m2": null}, "Te1": {"Vzz_1e21_V_per_m2": -50.2, "asymmetry": 0.58}, "Te2": {"Vzz_1e21_V_per_m2": -45.4, "asymmetry": 0.06}, "O1": {"Vzz_1e21_V_per_m2": 11.5, "asymmetry": 0.34, "Vzz_axis": "at 19° to its shortest bond (to Te)", "isotope": "17O", "quadrupole_coupling_size_MHz": 7.15, "highest_NQR_line_MHz": 2.1}, "O2": {"Vzz_1e21_V_per_m2": 11.1, "asymmetry": 0.11, "Vzz_axis": "towards a neighbouring Te", "isotope": "17O", "quadrupole_coupling_size_MHz": 6.84, "highest_NQR_line_MHz": 2.05}, "O3": {"Vzz_1e21_V_per_m2": 11.6, "asymmetry": 0.18, "Vzz_axis": "towards a neighbouring Te", "isotope": "17O", "quadrupole_coupling_size_MHz": 7.17, "highest_NQR_line_MHz": 2.14}, "O4": {"Vzz_1e21_V_per_m2": 11.8, "asymmetry": 0.08, "Vzz_axis": "towards a neighbouring Te", "isotope": "17O", "quadrupole_coupling_size_MHz": 7.3, "highest_NQR_line_MHz": 2.19}, "O5": {"Vzz_1e21_V_per_m2": 11.0, "asymmetry": 0.17, "Vzz_axis": "towards a neighbouring Te", "isotope": "17O", "quadrupole_coupling_size_MHz": 6.8, "highest_NQR_line_MHz": 2.03}, "O6": {"Vzz_1e21_V_per_m2": 10.4, "asymmetry": 0.54, "Vzz_axis": "towards a neighbouring Te", "isotope": "17O", "quadrupole_coupling_size_MHz": 6.47, "highest_NQR_line_MHz": 1.85}}}, "ground_state": {"method": "r²SCAN+U", "program": "dft", "energy_above_hull_meV_per_atom": 0, "magnetic_order": "ferromagnetic", "kind_of_order_is_decided_in_this_method": false}, "notes_on_the_results": {"notes": ["In 10²¹ V/m², Vzz comes out as −6.41 (asymmetry 0.64) at Ce. That isn't given as a value, since the f shell may be partly filled, and this calculation can't be relied on for which of its orbitals are filled.", "By Löwdin's projections, O1's p orbital along the axis of Vzz holds 1.46 electrons, and the two across it 1.81 each on average; O3's p orbital along the axis of Vzz holds 1.46 electrons, and the two across it 1.77 each on average; O4's p orbital along the axis of Vzz holds 1.45 electrons, and the two across it 1.79 each on average. These counts move charge from anions to cations, so they compare only between sites with like neighbours, and to about 0.03 electron. In our tests such counts followed large changes of a gradient, but not always those of about 10%.", "The remaining notes are on the crystal's structure and ground state.", "The magnetic order is undecided, since the lowest states are too close to rank with confidence.", "The electrons with a U may settle in several states, and this is the lowest that a search found in this cell."]}, "run_times": {"this_property": ["r²SCAN+U single point with electric field gradients (34 atoms, 120 k-points, spin-polarised): 2.5 min on 16 vCPUs (AMD EPYC).", "r²SCAN+U single point (34 atoms, 120 k-points, spin-polarised): 2.9 min on 16 vCPUs (AMD EPYC).", "Together these used 86 vCPU-minutes."]}}